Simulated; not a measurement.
{"formula": "Fe4Rh5Au", "space_group": "P4/mmm", "property": "relaxed structure and formation energy", "method": {"name": "r²SCAN", "program": "dft", "known_error": "On magnetic metals in our tests, it missed measured formation enthalpies by 0.08 eV per atom and volumes by 2% on average. Its competing phases and elements may have used any of our builds. Put on one zero, their energies agreed within 0.13 meV per atom in nine of ten, but about one magnetic run in fifty ended in another state."}, "notes": ["A learned potential took the relaxation's first steps, and DFT finished it. No distortion of lower symmetry was looked for, except any that an order of spins or orbitals brings, so the crystal may be unstable against one.", "The values with spin–orbit coupling rest on a further run, with no atom moved and the spins started along c. All the others leave it out.", "The hull is built from a list of measured and predicted phases of these elements, in the same method. Most of those were relaxed by a learned potential and then loosely by DFT, which in a few left the potential's cell as it was.", "In our tests the cohesive energies of 22 transition metals missed by 0.4 eV per atom on average, and a compound carries its elements' errors in proportion.", "The states at the Fermi level are averaged over about 0.1 eV.", "A label such as Fe1 counts that element's sites, in the structure's order.", "The formation energy is relative to ferromagnetic bcc Fe, fcc Rh and fcc Au.", "Our list of phases has no other structure of this formula, so none was compared.", "r²SCAN puts the magnetic metals Cr, Fe and Co too low in energy beside many of their compounds, so one that has been made can seem unstable, most of all where that element is among its competing phases. In our tests, the formation energies of CoSb, Co₂P, Zr₂Co, HfCo₂, FeGe, FeSi and Cr₃Si lay about 0.1 to 0.2 eV per atom above measured ones, but those of Pt's alloys with Cr or Fe (CrPt₃, FePt, FePt₃ and Fe₃Pt) lay about as far below.", "The magnetic orders were compared without spin–orbit coupling, which is strong on Rh, and can change which is lowest.", "r²SCAN can give a metal moments that are too large, or that the real one lacks, and can choose the wrong order."], "caution": "Some of these results are doubtful; see the notes after them.", "structure": {"cell": {"a": 2.999, "c": 15.49}, "sites": [["Fe", "2g", 0, 0, 0.0974], ["Fe", "2g", 0, 0, 0.2926], ["Rh", "1c", 0.5, 0.5, 0], ["Rh", "2h", 0.5, 0.5, 0.1918], ["Rh", "2h", 0.5, 0.5, 0.3788], ["Au", "1b", 0, 0, 0.5]], "relaxed_in": "r²SCAN", "before_relaxation": {"source": "a calculated one from the Alexandria database", "space_group": "P4/mmm", "cell": {"a": 2.73, "c": 18.439}, "sites": [["Fe", "2g", 0, 0, 0.0966], ["Fe", "2g", 0, 0, 0.2899], ["Rh", "1c", 0.5, 0.5, 0], ["Rh", "2h", 0.5, 0.5, 0.1932], ["Rh", "2h", 0.5, 0.5, 0.3823], ["Au", "1b", 0, 0, 0.5]]}}, "values": {"formation_energy_eV_per_atom": -0.188, "energy_above_hull_meV_per_atom": 1, "cohesive_energy_eV_per_atom": 5.12, "band_gap_eV": 0.0, "states_at_fermi_level_per_eV_per_atom": 0.47, "unenhanced_sommerfeld_coefficient_mJ_per_K2_per_mol_of_atoms": 1.1, "density_g_per_cm3": 11.14, "volume_Å3_per_atom": 13.93, "magnetic_order": "ferromagnetic", "kind_of_order_is_decided_in_this_method": true, "net_moment_μB_per_formula_unit": 18.51, "formation_energy_with_spin_orbit_eV_per_atom": -0.188, "band_gap_with_spin_orbit_eV": 0.0, "states_at_fermi_level_with_spin_orbit_per_eV_per_atom": 0.48, "dimensions_of_bonding": 3, "is_polar": false, "nearest_neighbours_Å": {"Fe–Rh": 2.51, "Rh–Au": 2.83}, "neighbours": {"Fe1": "8 Rh (4 at 2.58 and 4 at 2.60 Å) and 6 Fe (4 at 3.00 and 2 at 3.02 Å)", "Fe2": "8 Rh (4 at 2.51 and 4 at 2.63 Å) and 5 Fe (4 at 3.00 and 1 at 3.02 Å)", "Rh1": "8 Fe at 2.60 Å and 6 Rh (2 at 2.97 and 4 at 3.00 Å)", "Rh2": "8 Fe (4 at 2.58 and 4 at 2.63 Å) and 6 Rh (1 at 2.90, 1 at 2.97 and 4 at 3.00 Å)", "Rh3": "4 Fe at 2.51 Å, 4 Au at 2.83 Å and 5 Rh (1 at 2.90 and 4 at 3.00 Å)", "Au": "8 Rh at 2.83 Å and 4 Au at 3.00 Å"}, "shortest_distances_of_other_pairs_Å": {"Fe–Au": 3.21}, "lowest_mixture_of_other_formulas": [{"formula": "FeRh", "space_group": "Pm-3m", "share_of_atoms": 0.767, "formation_energy_eV_per_atom": -0.235, "structure_is_from": "the Materials Project"}, {"formula": "FeRh7", "space_group": "Fm-3m", "share_of_atoms": 0.133, "formation_energy_eV_per_atom": -0.065, "structure_is_from": "Alexandria"}, {"formula": "Au", "share_of_atoms": 0.1}], "energy_above_that_mixture_meV_per_atom": 1}, "notes_on_the_results": {"notes": ["The crystal's relaxation moved far from the starting structure."]}, "run_times": {"relaxation_and_ground_state": ["The learned potential PET-OMat, first guess at the structure, which DFT may not use (10 atoms): 12 s on 4 vCPUs (AMD EPYC).", "r²SCAN single point, 15 runs: from 8 s (10 atoms, 288 k-points, light settings) to 72 s (20 atoms, 128 k-points, spin-polarised, light settings) on 4 vCPUs, summing to 7.4 min.", "r²SCAN single point, 24 runs (spin-polarised): from 9 s to 78 s (both of those: 20 atoms, 144 k-points, light settings) on 16 vCPUs, summing to 8.7 min.", "r²SCAN relaxation, 6 runs (spin-polarised): from 12 s (10 atoms, 324 k-points, 4 steps) to 80 s (20 atoms, 320 k-points, 5 steps) on 16 vCPUs, summing to 3.6 min.", "r²SCAN single point with band energies (10 atoms, 676 k-points, bands at 169 k-points, spin-polarised): 20 s on 16 vCPUs (AMD EPYC).", "r²SCAN single point with density of states (10 atoms, 162 k-points, 1,296-point k-mesh for the density of states, spin-polarised): 19 s on 16 vCPUs (AMD EPYC).", "r²SCAN+SOC single point with density of states (10 atoms, 162 k-points, 1,296-point k-mesh for the density of states): 35 s on 16 vCPUs (AMD EPYC).", "Together these used 4.1 vCPU-hours."]}}